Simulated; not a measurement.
{"formula": "AlF3", "space_group": "P4/nmm", "property": "point defect", "of": {"defect": "Ge on Al's site", "site": ["Al", "2c", 0.25, 0.25, 0.0907]}, "method": {"name": "HSE06 supercell at one k-point, with the atoms held where r²SCAN left them after a search in PBEsol, and corrected for its size", "program": "VASP 6.6.1, with our DFT code for the band gap and the permittivities, and pydefect 0.10.1 for the correction", "known_error": "Twenty donors' levels were 0.13 eV from measured ones on average, but the eight deeper than 0.1 eV were 0.3 off and the worst 1.2."}, "notes": ["Only the nearest neighbours are listed, so longer bonds may be left out.", "The remaining notes are on the crystal's structure and ground state.", "A real form can lie above another if it is made at high pressure or temperature. DFT can also misrank two forms, as r²SCAN puts rutile above anatase, and hcp Co above bcc.", "The gap of a halide in r²SCAN is typically 25 to 35% too narrow, by our tests."], "caution": "Some of these results are doubtful; see the notes after them.", "values": {"host_band_gap_eV": 10.03, "stable_charges": [1, -1], "transition_levels": [{"charges": "+1/-1", "above_valence_band_eV": 5.77, "below_conduction_band_eV": 4.26}]}, "structure": {"origin_choice": 2, "cell": {"a": 10.2, "c": 7.188}, "sites": [["Al", "2c", 0.25, 0.25, 0.0907], ["Al", "2c", 0.25, 0.25, 0.5876], ["Al", "4d", 0, 0, 0], ["Al", "8i", 0.25, 0.5864, 0.6715], ["F", "2c", 0.25, 0.25, 0.3378], ["F", "2c", 0.25, 0.25, 0.8412], ["F", "4f", 0.75, 0.25, 0.2448], ["F", "8h", 0.1267, 0.8733, 0.5], ["F", "8i", 0.25, 0.0764, 0.5887], ["F", "8j", 0.1212, 0.1212, 0.0909], ["F", "16k", 0.0516, 0.6225, 0.1629]], "relaxed_in": "r²SCAN", "starting_structure": "a measured one from the Crystallography Open Database"}, "ground_state": {"method": "r²SCAN", "program": "our DFT code", "energy_above_hull_meV_per_atom": 23, "magnetic_order": "none"}, "notes_on_the_results": {"notes": ["Charges from +1 to −1 were calculated, in a supercell of 128 atoms whose images lie 12.5 Å apart. There, at one mean-value k-point, away from Γ, VASP relaxed 13 defect structures with PBEsol, and then, with r²SCAN, the best at each charge that the defect held. A relaxation stops, often at its first step in the second functional, once it is predicted to gain under 4 meV more in the first or 8 meV in the second, and that gain is counted. One that runs out of steps may have up to 50 meV left. The size correction (after Kumagai and Oba) uses a static permittivity of 4.4 to 4.8 by axis. Of three sites it is on the one that is lowest at a charge of +1, by 0.36 and 0.61 eV in PBEsol. Its other charges were started only there, and on another site its levels may differ. Of the four sites that Al has, only three were calculated.", "VASP then ran HSE06 on three of the defect's structures and on the perfect cell, with the atoms held. Those are the states that were stable in r²SCAN or might become so, and the hybrid hasn't tested any other charge. The valence-band top is the perfect cell's highest level, moved by r²SCAN's step from its k-point to the true top, and the gap of 10.0 eV is HSE06's by our DFT code.", "As the Fermi level rises through the gap, the defect's charge goes from +1 to −1. (+1/−1) lies 5.77 eV above the valence-band top and 4.26 eV below the conduction-band bottom. It takes more than one electron at once (negative U), and there the charge 0 lies 0.26 eV higher.", "Counting from the valence-band top, the study from r²SCAN's energies, in the same gap, has (+1/−1) at 5.84 eV.", "At a charge of +1, it has 6 F at 1.78 to 1.82 Å, where Al had 6 F at 1.78 to 1.86 Å. At a charge of −1, it has 6 F at 2.01 to 2.30 Å, where Al had 6 F at 1.78 to 1.86 Å.", "HSE06 often makes so wide a gap too narrow, by a few tenths of an eV or, in the widest, by over 2 eV, so levels may lie further from one edge or both than is given, and one just inside the true gap may be missed.", "The remaining notes are on the crystal's structure and ground state.", "The crystal lies 23 meV per atom above another structure of this formula, a measured one (COD 1000467) in space group R-3c."]}, "run_times": {"this_property": ["Our DFT code, r²SCAN single point (64 atoms, 16 k-points): 34 s on 4 vCPUs (AMD EPYC).", "Our DFT code, HSE06 single point (64 atoms, 8 k-points): 1.8 min on 32 vCPUs (AMD EPYC).", "Our DFT code, r²SCAN single point with band energies (64 atoms, 36 k-points, bands at 4 k-points): 17 s on 16 vCPUs (AMD EPYC).", "Our DFT code, r²SCAN DFPT Γ-point phonons, permittivity and Born charges with their ground state (64 atoms, 16 k-points, further k-points of its own for the field's response): 3.8 min on 16 vCPUs (AMD EPYC).", "pydefect, finite-size charge corrections, 14 runs: 2 to 3 s each on 4 vCPUs (AMD EPYC), summing to 31 s.", "Its runs, timed or not, include those on the perfect crystal, and the semilocal search for the defect's structures."]}}